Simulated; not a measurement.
{"formula": "Ti2NiRu", "space_group": "P4/mmm", "property": "relaxed structure and formation energy", "method": {"name": "r²SCAN", "program": "dft", "known_error": "On magnetic metals in our tests, it missed measured formation enthalpies by 0.08 eV per atom and volumes by 2% on average. Its competing phases and elements may have used any of our builds. Put on one zero, their energies agreed within 0.13 meV per atom in nine of ten, but about one magnetic run in fifty ended in another state."}, "notes": ["A learned potential took the relaxation's first steps, and DFT finished it. No distortion of lower symmetry was looked for, except any that an order of spins or orbitals brings, so the crystal may be unstable against one.", "The hull is built from a list of measured and predicted phases of these elements, in the same method. Most of those were relaxed by a learned potential and then loosely by DFT, which in a few left the potential's cell as it was.", "In our tests the cohesive energies of 22 transition metals missed by 0.4 eV per atom on average, and a compound carries its elements' errors in proportion.", "The states at the Fermi level are averaged over about 0.1 eV.", "The formation energy is relative to ω-Ti (lower in r²SCAN than its usual form), ferromagnetic fcc Ni and hcp Ru.", "r²SCAN can give a metal moments that are too large, or that the real one lacks, and can choose the wrong order."], "structure": {"cell": {"a": 3.068, "c": 5.924}, "sites": [["Ti", "2g", 0, 0, 0.2448], ["Ni", "1c", 0.5, 0.5, 0], ["Ru", "1d", 0.5, 0.5, 0.5]], "relaxed_in": "r²SCAN", "before_relaxation": {"source": "a calculated one from the Alexandria database", "space_group": "P4/mmm", "cell": {"a": 3.078, "c": 5.982}, "sites": [["Ti", "2g", 0, 0, 0.2451], ["Ni", "1c", 0.5, 0.5, 0], ["Ru", "1d", 0.5, 0.5, 0.5]]}}, "values": {"formation_energy_eV_per_atom": -0.579, "energy_above_hull_meV_per_atom": 40, "cohesive_energy_eV_per_atom": 5.66, "band_gap_eV": 0.0, "states_at_fermi_level_per_eV_per_atom": 0.5, "unenhanced_sommerfeld_coefficient_mJ_per_K2_per_mol_of_atoms": 1.19, "density_g_per_cm3": 7.61, "volume_Å3_per_atom": 13.94, "magnetic_order": "antiferromagnetic", "kind_of_order_is_decided_in_this_method": true, "net_moment_μB_per_formula_unit": 0.0, "dimensions_of_bonding": 3, "is_polar": false, "nearest_neighbours_Å": {"Ti–Ni": 2.61, "Ti–Ru": 2.64}, "neighbours": {"Ti": "4 Ni at 2.61 Å, 4 Ru at 2.64 Å and 6 Ti (1 at 2.90, 1 at 3.02 and 4 at 3.07 Å)", "Ni": "8 Ti at 2.61 Å, 2 Ru at 2.96 Å and 4 Ni at 3.07 Å", "Ru": "8 Ti at 2.64 Å, 2 Ni at 2.96 Å and 4 Ru at 3.07 Å"}, "lowest_mixture_of_other_formulas": [{"formula": "TiNi", "space_group": "Cmcm", "share_of_atoms": 0.5, "formation_energy_eV_per_atom": -0.4, "structure_is_from": "the Materials Project"}, {"formula": "TiRu", "space_group": "Pm-3m", "share_of_atoms": 0.5, "formation_energy_eV_per_atom": -0.839, "structure_is_from": "the Materials Project"}], "energy_above_that_mixture_meV_per_atom": 40}, "notes_on_the_results": {"notes": ["Another structure of this formula, one built by analogy with a form of Ti₂TcNi, in space group Fm-3m, lies 24 meV per atom above the crystal."]}, "run_times": {"relaxation_and_ground_state": ["The learned potential PET-OMat, first guess at the structure, which DFT may not use (4 atoms): 18 s on 4 vCPUs (Intel Xeon).", "r²SCAN single point, 13 runs: from 6 s (4 atoms, 192 k-points, spin-polarised) to 25 s (8 atoms, 256 k-points, spin-polarised, light settings) on 4 vCPUs (AMD EPYC), summing to 2.2 min.", "r²SCAN single point (8 atoms, 1,944 k-points, spin-polarised): 13 s on 16 vCPUs (AMD EPYC).", "r²SCAN relaxation, 2 runs (4 atoms, 648 k-points, spin-polarised, 5 steps): 18 to 19 s each on 4 vCPUs (AMD EPYC).", "r²SCAN relaxation, 6 runs (spin-polarised): from 23 s to 36 s (both of those: 4 atoms, 3,600 k-points, 5 steps) on 16 vCPUs (AMD EPYC), summing to 2.9 min.", "r²SCAN single point with band energies (8 atoms, 1,944 k-points, bands at 184 k-points, spin-polarised): 23 s on 16 vCPUs (AMD EPYC).", "Together these used 68 vCPU-minutes."]}}